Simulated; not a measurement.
{"formula": "BaCdAs2O7", "space_group": "P-1", "property": "spin–orbit splittings at the band edges", "method": {"name": "r²SCAN with spin–orbit coupling", "program": "dft", "known_error": "In our tests on 11 semiconductors with no atom heavier than tellurium, r²SCAN's split-off energies were typically 5% under the measured ones (in Carrier and Wei, arXiv:cond-mat/0403409), while its gaps are usually too narrow, and its spin splittings have had only one test against measurement (Sakano et al., arXiv:1205.3005)."}, "notes": ["The bands, and so the gap, were made self-consistent with spin–orbit coupling, with no atom moved.", "The crystal has an inversion, which with time reversal keeps every level twofold, so no band's spins are split.", "Coordinates of k are in the reciprocal axes of the conventional cell.", "The remaining notes are on the crystal's structure and ground state.", "The gap in r²SCAN is typically 20 to 30% too narrow, by our tests."], "structure": {"cell": {"a": 5.832, "b": 7.311, "c": 7.751, "alpha": 100.27, "beta": 90.7, "gamma": 97.48}, "sites": [["Ba", "2i", 0.1994, 0.2748, 0.4309], ["Cd", "2i", 0.1862, 0.1647, 0.8979], ["As", "2i", 0.2898, 0.6691, 0.8994], ["As", "2i", 0.3152, 0.777, 0.3144], ["O", "2i", 0.0922, 0.819, 0.891], ["O", "2i", 0.0955, 0.9048, 0.3174], ["O", "2i", 0.2146, 0.4569, 0.7796], ["O", "2i", 0.2841, 0.6161, 0.1138], ["O", "2i", 0.2877, 0.6459, 0.4697], ["O", "2i", 0.4223, 0.098, 0.6757], ["O", "2i", 0.4416, 0.2284, 0.1249]], "relaxed_in": "r²SCAN", "starting_structure": "a calculated one from the Materials Project"}, "values": {"r²SCAN_gap_without_the_coupling_eV": 3.48, "r²SCAN_gap_with_the_coupling_eV": 3.48, "valence_top_at": "near k = (−0.02, 0.33, 0.38)", "conduction_bottom_at": "Γ", "valence_spin_splitting_meV": 0, "valence_spin_splitting_coefficient_α_eV_Å": 0, "conduction_spin_splitting_meV": 0, "conduction_spin_splitting_coefficient_α_eV_Å": 0}, "ground_state": {"method": "r²SCAN", "program": "dft", "energy_above_hull_meV_per_atom": 0, "magnetic_order": "none"}, "notes_on_the_results": {"notes": ["Without the coupling, neither edge is a threefold level that lies clear of the other bands, so no split-off energy is given."]}, "run_times": {"this_property": ["r²SCAN+SOC single point with band energies (22 atoms, 36 k-points, with a search for the band edges over many further k-points): 30 s on 16 vCPUs (AMD EPYC)."]}}